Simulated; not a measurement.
{"formula": "RbCo(SeO4)2", "space_group": "P-1", "property": "magnetic ground state among collinear orders", "method": {"name": "r²SCAN+U (U = 2.3 eV on Co)", "program": "dft", "known_error": "On oxides and halides with a U in our tests, it told rightly whether a magnet has a net moment or is an antiferromagnet in 158 of 184, missed measured ordered moments by 0.3 μB on average, and gave an order to 10 of 11 that really have none. Its competing phases and elements may have used any of our builds. Put on one zero, their energies agreed within 0.13 meV per atom in nine of ten, but about one magnetic run in fifty ended in another state."}, "notes": ["The moments are spins alone, and a site's is that within a sphere whose radius is about 0.4 of its atom's shortest bond.", "A label such as O4 counts that element's sites, in the structure's order.", "The crystal's structure is within 0.1 Å of space group P-3.", "In our tests on oxides, the gap in r²SCAN with a U missed measured ones by 0.5 eV on average, and was about as often too wide as too narrow.", "With a U, an order of the d orbitals can distort a crystal far more than it really does."], "caution": "Some of these results are doubtful; see the notes after them.", "values": {"magnetic_order": "ferromagnetic", "kind_of_order_is_decided_in_this_method": false, "net_moment_μB_per_formula_unit": 4.0, "magnetisation_T": 0.25, "site_moments_μB": {"Co": 3.07, "O4": 0.04, "O2": 0.09, "O1": 0.09, "O3": 0.11}, "list_of_orders": [{"order": "spins opposed in none of the Co–Co pairs at 4.94 Å, none at 4.98 Å and all at 8.61 Å", "energy_meV_per_magnetic_atom": 0.0}, {"order": "parallel spins", "energy_meV_per_magnetic_atom": 0}, {"order": "spins opposed in all of the Co–Co pairs at 4.94 Å, half at 4.98 Å and all at 8.61 Å", "energy_meV_per_magnetic_atom": 0.6}, {"order": "spins opposed in all of the Co–Co pairs at 4.94 Å, half at 4.98 Å and none at 8.61 Å", "energy_meV_per_magnetic_atom": 0.7}]}, "structure": {"cell": {"a": 4.937, "b": 4.974, "c": 8.61, "alpha": 89.78, "beta": 89.77, "gamma": 60.33}, "sites": [["Rb", "1a", 0, 0, 0], ["Co", "1b", 0, 0, 0.5], ["Se", "2i", 0.3341, 0.3357, 0.6999], ["O", "2i", 0.0359, 0.3006, 0.6381], ["O", "2i", 0.3073, 0.6627, 0.6367], ["O", "2i", 0.3312, 0.9638, 0.3597], ["O", "2i", 0.3333, 0.3358, 0.8879]], "relaxed_in": "r²SCAN+U (U = 2.3 eV on Co)", "starting_structure": "a calculated one, made by putting other elements into a structure from the Materials Project or the Crystallography Open Database and relaxing it with the learned potential PET-OMat"}, "ground_state": {"method": "r²SCAN+U", "program": "dft", "energy_above_hull_meV_per_atom": 13}, "notes_on_the_results": {"notes": ["By their coarse meshes of k-points, the list's energies can be several meV off.", "The crystal's relaxation began in space group P-3 with 12 atoms in the primitive cell, and didn't keep that symmetry.", "The magnetic order is undecided, since the lowest states are too close to rank with confidence. One of them has opposed spins and no net moment, and the values are for another.", "This is the lowest state found from ten collinear starts. The list's distances and energies, per Co, are from rougher runs with fewer k-points, on the structure relaxed from parallel spins. With the full k-points, and relaxed only where that promised a gain, the best other state lies within 0.1 meV per Co of it. The gap depends on the order: in r²SCAN+U and on the same k-points, another state, with opposed spins and no net moment, has a gap that is 0.05 eV wider. In the rougher runs, an opposed order at +0.7 meV per Co has a gap in r²SCAN+U that is 0.12 eV wider than parallel spins'. The list leaves out further states, from +1.2 up.", "The electrons with a U may settle in several states, and this is the lowest that a search found in this cell. The orbitals with a U have less symmetry than the starting structure, and the atoms were free to follow."]}}